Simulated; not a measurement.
{"formula": "La5Ag4Au", "space_group": "P4/mmm", "property": "plasma frequency and Fermi velocity", "method": {"name": "r²SCAN", "program": "The DFT code and BoltzTraP2 26.3.1", "known_error": "In our tests on 28 metals, its plasma frequencies missed the measured ones by 13% in the median and were mostly too high, most of all in the magnets Fe and FeSn, at 1.7 and 2.6 times the measured."}, "notes": ["BoltzTraP2 interpolated the bands from 507 irreducible k-points. The sums over the Fermi surface are at 300 K, without spin–orbit coupling. The plasma frequency is Drude's, unscreened. All electrons are taken to have one mean free path λ, which isn't calculated. Correlations that make electrons heavier are left out."], "structure": {"cell": {"a": 3.799, "c": 19.13}, "sites": [["La", "1a", 0, 0, 0], ["La", "2g", 0, 0, 0.2014], ["La", "2g", 0, 0, 0.404], ["Ag", "2h", 0.5, 0.5, 0.1006], ["Ag", "2h", 0.5, 0.5, 0.3], ["Au", "1d", 0.5, 0.5, 0.5]], "relaxed_in": "r²SCAN", "starting_structure": "a calculated one from the Alexandria database"}, "values": {"plasma_frequency_eV": 4.79, "rms_fermi_velocity_1e5_m_per_s": 5.78, "resistivity_times_mean_free_path_1e-16_ohm_m2": 13.0, "lowest_plasma_frequency_eV": 4.42, "highest_plasma_frequency_eV": 4.97, "resistivity_times_mean_free_path_along_best_axis_1e-16_ohm_m2": 12.1, "resistivity_times_mean_free_path_along_worst_axis_1e-16_ohm_m2": 15.3}, "ground_state": {"method": "r²SCAN", "program": "dft", "energy_above_hull_meV_per_atom": 19, "magnetic_order": "none"}, "notes_on_the_results": {"notes": ["The plasma frequency is 4.97 eV in the ab plane and 4.42 along c, with a root mean square of 4.79. On their own k-mesh, these sums have 0.73 states per eV and atom at the Fermi level.", "The resistivity times λ is 12.1 × 10⁻¹⁶ Ω m² in the ab plane and 15.3 along c, with a harmonic mean of 13.0."]}, "run_times": {"this_property": ["r²SCAN single point with band energies (10 atoms, 162 k-points, bands at 44 k-points): 51 s on 4 vCPUs (Intel Xeon).", "r²SCAN single point with band energies, 6 runs (10 atoms, 162 k-points): from 12 s (bands at 98 k-points) to 38 s (bands at 320 k-points) on 16 vCPUs (AMD EPYC), summing to 2.9 min.", "BoltzTraP2, band interpolation and Boltzmann transport, 4 runs (10 atoms): from 6 s (10 bands, 98 irreducible k-points) to 10 s (11 bands, 210 irreducible k-points) on 4 vCPUs (AMD EPYC), summing to 31 s.", "Together these used 52 vCPU-minutes."]}}